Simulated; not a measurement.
{"formula": "HfCo", "space_group": "Immm", "property": "orbital make-up of the electronic states", "method": {"name": "r²SCAN, with Löwdin's projections of the states", "program": "our DFT code", "known_error": "In our tests on 61 crystals, our DFT code and VASP agreed within 0.05 eV on a centre and 1 point on a share nine times in ten, but another choice of orbitals often changes a share by 10 to 60% of itself, and typically moves a centre by 0.1 eV, or by 0.3 for an early metal's d and 0.7 for a metal's p."}, "notes": ["Our DFT code projects the states on free atoms' orbitals, made orthogonal by Löwdin's method, and our own script averages over energy, so counts and shares are approximate.", "A shell's centre is the mean energy of the middle 80% of its filled states, over all its element's atoms, and its marks are the means around their 10% and 90% points. Its count includes its share of the bonds, so a formally empty shell has one too.", "Energies are from the Fermi level, and states are counted down to −12 eV, or −17 for Hf 5d. A shell may have gaps between its marks, so its centre is a mean and needn't be a level. Weight in a distant band can pull a mark far out, and the centre too.", "Densities of states are of both spins, and are converged to about 5%, except beside narrow peaks and in dips. Those at the Fermi level are averaged over about 0.1 eV, so beside a steep edge they take in its tail.", "The rest of the states lies in shells that aren't named, such as most elements' outer s, or in no orbital, as between the atoms. Most metals' empty p shells aren't projected on, so their neighbours' counts and shares take in part of that weight.", "These states are calculated without spin–orbit coupling, which would split Hf 5d.", "The remaining notes are on the crystal's structure and ground state.", "r²SCAN puts the magnetic metals Cr, Fe and Co too low in energy beside many of their compounds, so one that has been made can seem unstable, most of all where that element is among its competing phases.", "r²SCAN can give a metal moments that are too large, or that the real one lacks, and can choose the wrong order."], "values": {"filled_shells": {"Hf 5d": {"electrons_per_atom": 3.1, "centre_eV": -2.33, "lower_mark_eV": -4.1, "upper_mark_eV": -0.5}, "Co 3d": {"electrons_per_atom": 7.9, "centre_eV": -1.92, "lower_mark_eV": -3.2, "upper_mark_eV": -0.8}}, "states_at_the_fermi_level_per_eV_per_atom": 0.52, "mean_states_per_eV_per_atom_in_ranges_from_the_fermi_level": {"−1.5 to 0 eV": 1.27, "−0.3 to 0 eV": 0.66, "0 to 0.3 eV": 0.42, "0 to 1.5 eV": 0.62}, "shares_at_the_fermi_level_percent": {"Hf 5d": 48, "Co 3d": 31, "the rest": 21}, "states_at_the_fermi_level_per_eV_per_atom_of_its_element": {"Hf 5d": 0.5, "Co 3d": 0.32}}, "structure": {"cell": {"a": 3.157, "b": 4.212, "c": 14.205}, "sites": [["Hf", "2a", 0, 0, 0], ["Hf", "4j", 0.5, 0, 0.3262], ["Co", "2c", 0.5, 0.5, 0], ["Co", "4j", 0.5, 0, 0.143]], "relaxed_in": "r²SCAN", "starting_structure": "a calculated one from the Alexandria database"}, "ground_state": {"method": "r²SCAN", "program": "our DFT code", "energy_above_hull_meV_per_atom": 109, "magnetic_order": "antiferromagnetic"}, "notes_on_the_results": {"notes": ["Within 1.5 eV of the Fermi level the density of states, per eV and atom and averaged over about 0.1 eV, is highest (2.43) at the lower end of that range. Within 1.5 eV of the Fermi level it is lowest (0.28) at +0.50 eV.", "The remaining notes are on the crystal's structure and ground state.", "The crystal lies 109 meV per atom above another structure of this formula, a measured one (COD 1525530) in space group Pm-3m."]}, "run_times": {"this_property": ["Our DFT code, r²SCAN single point with density of states (12 atoms, 297 k-points, 1,680-point k-mesh for the density of states, spin-polarised): 1.8 min on 16 vCPUs (Intel Xeon)."]}}